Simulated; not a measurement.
{"formula": "TbRu2Si2", "space_group": "I4/mmm", "property": "relaxed structure and formation energy", "method": {"name": "r²SCAN", "program": "our DFT code", "known_error": "On compounds of trivalent lanthanides with 4f in the core in our tests, it missed measured volumes by 1.5% and five formation enthalpies by 0.1 eV per atom on average. Its competing phases and elements may have used one too. Put on one zero, their energies agreed within 0.13 meV per atom in nine of ten, but about one magnetic run in fifty ended in another state."}, "notes": ["A learned potential took the relaxation's first steps, and DFT finished it. No distortion of lower symmetry was looked for, except any that an order of spins or orbitals brings, so the crystal may be unstable against one.", "The hull is built from a list of measured and predicted phases of these elements, in the same method. Most of those were relaxed by a learned potential and then loosely by DFT, which in a few left the potential's cell as it was.", "The states at the Fermi level are averaged over about 0.1 eV.", "Our list of phases has no other structure of this formula, so none was compared.", "Tb is calculated as trivalent, with its 4f electrons held in the core, so their moment and levels are left out. Its PAW file is pslibrary's, regenerated with an added f projector that was set by agreement with VASP."], "structure": {"cell": {"a": 4.167, "c": 9.544}, "sites": [["Tb", "2a", 0, 0, 0], ["Ru", "4d", 0, 0.5, 0.25], ["Si", "4e", 0, 0, 0.367]], "relaxed_in": "r²SCAN", "before_relaxation": {"source": "a measured one from the Crystallography Open Database", "space_group": "I4/mmm", "cell": {"a": 4.156, "c": 9.573}, "sites": [["Tb", "2a", 0, 0, 0], ["Ru", "4d", 0, 0.5, 0.25], ["Si", "4e", 0, 0, 0.371]]}}, "values": {"formation_energy_eV_per_atom": -0.976, "energy_above_hull_meV_per_atom": 0, "band_gap_eV": 0.0, "states_at_fermi_level_per_eV_per_atom": 0.42, "unenhanced_sommerfeld_coefficient_mJ_per_K2_per_mol_of_atoms": 0.98, "density_g_per_cm3": 8.36, "volume_Å3_per_atom": 16.57, "magnetic_order_without_4f_moments": "none", "dimensions_of_bonding": 3, "is_polar": false, "nearest_neighbours_Å": {"Ru–Si": 2.36, "Tb–Ru": 3.17}, "neighbours": {"Tb": "8 Ru at 3.17 Å and 8 Si at 3.21 Å [2 more Si at 3.50 Å]", "Ru": "4 Si at 2.36 Å, 4 Ru at 2.95 Å and 4 Tb at 3.17 Å", "Si": "4 Ru at 2.36 Å, 1 Si at 2.54 Å and 4 Tb at 3.21 Å [1 more Tb at 3.50 Å]"}, "lowest_mixture_of_other_formulas": [{"formula": "TbRu3Si2", "space_group": "P6/mmm", "share_of_atoms": 0.48, "formation_energy_eV_per_atom": -0.699, "structure_is_by_analogy": true}, {"formula": "Tb2Ru3Si5", "space_group": "Ibam", "share_of_atoms": 0.4, "formation_energy_eV_per_atom": -0.895, "structure_is_from": "the Materials Project"}, {"formula": "TbRuSi", "space_group": "P4/nmm", "share_of_atoms": 0.12, "formation_energy_eV_per_atom": -0.889, "structure_is_by_analogy": true}], "energy_above_that_mixture_meV_per_atom": -176}, "measured": ["Measured at an unlisted temperature: a = 4.156 Å and c = 9.573 Å (Hiebl et al., Journal of Magnetism and Magnetic Materials 37, 287, 1983; COD 1538172). The relaxed volume is 0.2% larger. In the measured cell, the relaxed fractional coordinates put every atom within 0.04 Å of its measured place.", "The measured magnetic order of its Tb atoms is antiferromagnetic, with a 13a × 4a × c magnetic cell, by neutron diffraction, on a single crystal, at low temperature (Kawano et al., Superconductivity and Magnetism: Materials Properties and Developments, 2003). The calculation holds the 4f electrons of Tb in the core, and so leaves out their moments.", "The measured Néel temperature of its Tb atoms is 57 K (quoted by Shigeoka et al., Journal of Magnetism and Magnetic Materials, 1995). The calculation holds the 4f electrons of Tb in the core, and so leaves out their moments.", "The measured direction of the moments of its Tb atoms is along c, below 5 K, by magnetisation measurements, on a single crystal (Shigeoka et al., Journal of Magnetism and Magnetic Materials, 1995). The calculation holds the 4f electrons of Tb in the core, and so leaves out their moments.", "A real order can be non-collinear, or repeat over a longer distance than any of the few arrangements that are calculated.", "Measured: volume 16.22 Å³/atom (diffraction)."], "notes_on_the_results": {"notes": ["The formation energy is relative to hcp Tb (with weak ferromagnetic 5d moments in r²SCAN; another order or stacking of that metal may lie slightly lower), hcp Ru and diamond Si.", "The relaxed crystal is itself among the listed phases, one from the Materials Project, and the Materials Project or the COD lists a sample in its space group.", "Formation energies here have false steps from one lanthanide to the next. The energy above the hull mostly cancels these steps. These calculations overstate the lanthanides' contraction. In our r²SCAN tests against measured cells, insulators' volumes were typically 2% too large with Pr or Nd and 1 to 2% too small with Dy to Tm, against 0.5% too large with Y, La or Lu.", "No lower state came from starting with parallel or opposed spins."]}, "run_times": {"relaxation_and_ground_state": ["The learned potential PET-OMat, first guess at the structure, which DFT may not use (5 atoms): 8 s on 4 vCPUs (Intel Xeon).", "Our DFT code, r²SCAN single point, 13 runs: from 5 s (5 atoms, 400 k-points, light settings) to 16 s (10 atoms, 216 k-points, spin-polarised, light settings) on 4 vCPUs (AMD EPYC), summing to 2.0 min.", "Our DFT code, r²SCAN relaxation (5 atoms, 512 k-points, 5 steps): 10 s on 4 vCPUs (AMD EPYC).", "Our DFT code, r²SCAN single point with band energies (5 atoms, 512 k-points, bands at 284 k-points): 12 s on 4 vCPUs (AMD EPYC).", "Together these used 10 vCPU-minutes."]}}